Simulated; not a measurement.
{"material": "TiNi₂Ga on BeTe(110)", "family": "metallic compounds on III–V and II–VI semiconductors", "design": {"semiconductor": "BeTe", "face": "(110)", "contact": "TiNi2Ga"}, "name": "TiNi₂Ga on BeTe(110)", "semiconductor": "BeTe", "semiconductor_face": "(110)", "contact": "TiNi2Ga", "contact_structure": "relaxed from COD 1522461", "contact_space_group": "Fm-3m", "spin": "none, so any magnetic order is left out", "terminating_element": null, "segregated_element": null, "method": "Periodic cells of alternating semiconductor and contact, each with two interfaces and its own orientation of the contact, which takes the strain. The learned potential PET-MAD chose each cell's endings and arrangement. Our DFT code then relaxed all but the semiconductor's middle in r²SCAN (PAW, 480 eV). A barrier joins r²SCAN's Fermi level to the bulk's HSE06 band edges through the electrostatic potential in that middle, with spin–orbit coupling in the valence edge. It and the interface energy are means of the cell's two interfaces. The interface energy is against the bulk semiconductor and the strained contact, whose strain energy is the learned potential's, at the chemical potentials given, which are in the middle of any range that is left free, and against the pure element for any added atoms. That with no reservoir has each cell at the potentials that favour it least, of those that the two crystals allow. A relaxation has settled once its forces are under 0.12 eV/Å and the next step promises under 0.03 eV, or once they are under 0.35 eV/Å and two steps have gained under 0.03 eV.", "check_against_measurements": {"summary": "This method failed its comparison with measurements on such contacts. Against 47 published barriers of cleanly laid contacts on III–V crystals, nearly all pure metals and two on an antimony-covered face, it was 0.30 eV off (root mean square), and 0.19 eV too low on average. The difference between two contacts on one crystal was 0.22 eV off, which is worse than the 0.17 eV of predicting none, though the difference between two semiconductors under one metal did beat that. These compounds, the ordered alloys and interface energies are unchecked. So these values are this method's, and aren't known to be a real contact's.", "properties": {}}, "notes": ["with one cell, the barrier is that of the arrangement found, and another search could give a different one", "every interface is clean and at 0 K; the search lets the outer 3 to 4 Å of each crystal mix, which for a reactive metal can take up most or all of the contact, as that may be only 11 Å thick", "the search is short and can miss the lowest arrangement, and the barriers have no image lowering or band bending", "the k-mesh is shifted to leave out the zone's centre, so states at a band's very edge aren't sampled; a negative barrier means that the Fermi level lies in the band, and its size is rough", "VASP supplied the band edges' small steps from the k-mesh to the true extrema, and the spin–orbit shift", "the comparison with measurements above has no II–VI crystal; in a separate one, electron barriers on ZnS, ZnTe and CdTe were nearly 0.4 eV too low"], "caution": "Some of these results are doubtful; see the notes after them.", "electron_barrier_eV": 1.57, "hole_barrier_eV": 0.84, "hse06_band_gap_eV": 2.41, "interface_energy_J_per_m2": 0.45, "interface_energy_with_no_reservoir_J_per_m2": 1.43, "values_are": "means over the cells", "cells_without_a_result": 0, "barrier_standard_error_eV": 0.14, "barrier_standard_error_is": "from the 0.14 eV by which such a contact's cells usually scatter", "chemical_potentials_against_the_elements_eV": {"Be": -0.47, "Te": -0.47, "Ti": -0.75, "Ni": -0.37, "Ga": -0.75}, "cells": [{"contact_face": "(110)", "contact_strains_percent": [-3.0, -3.0], "area_angstrom2": 45.3, "formula": "Be22Ga14Ni26Te26Ti16", "electron_barrier_eV": 1.57, "hole_barrier_eV": 0.84, "interface_energy_J_per_m2": 0.45, "k_mesh": [4, 4, 1], "largest_force_eV_per_angstrom": 0.055, "relaxation_settled": true, "thickest_mixed_layer_angstrom": 0.0, "contact_atoms": 56, "contact_atoms_over_3.6_angstrom_from_the_semiconductors": 44, "structure_from_the_learned_potential": {"lattice_angstrom": [[4.002, 5.66, 0.0], [-4.002, 5.66, 0.0], [0.001, 0.009, 40.662]], "species": ["Ti", "Ga", "Ni", "Ni", "Ga", "Ti", "Ni", "Ni", "Ni", "Ni", "Ni", "Ga", "Ga", "Ti", "Ti", "Ti", "Te", "Te", "Te", "Te", "Be", "Be", "Be", "Be", "Te", "Te", "Te", "Te", "Be", "Be", "Te", "Te", "Be", "Be", "Te", "Te", "Be", "Be", "Te", "Te", "Be", "Be", "Te", "Te", "Be", "Be", "Te", "Te", "Be", "Be", "Te", "Te", "Be", "Be", "Te", "Te", "Be", "Be", "Be", "Be", "Te", "Te", "Te", "Te", "Ti", "Ti", "Ti", "Ga", "Ga", "Ni", "Ni", "Ni", "Ni", "Ni", "Ti", "Ni", "Ga", "Ni", "Ga", "Ti", "Ni", "Ni", "Ti", "Ti", "Ga", "Ga", "Ni", "Ni", "Ni", "Ni", "Ti", "Ti", "Ga", "Ga", "Ni", "Ni", "Ni", "Ni", "Ti", "Ti", "Ga", "Ga", "Ni", "Ni"], "cartesian_positions_angstrom": [[0.008, 1.424, -16.173], [0.006, 4.297, -16.169], [2.032, 8.568, -16.128], [-2.016, 8.571, -16.126], [0.008, 9.926, -16.128], [0.007, 7.178, -16.069], [1.986, 5.654, -16.03], [-1.973, 5.653, -16.028], [0.006, 2.797, -14.219], [0.01, 11.433, -14.176], [0.01, 5.662, -14.135], [1.976, 7.131, -14.032], [-1.961, 7.133, -14.032], [-2.092, 4.173, -13.93], [2.105, 4.174, -13.931], [0.004, 7.266, -12.219], [0.002, 4.28, -11.987], [0.002, 10.051, -11.957], [-1.955, 7.119, -10.072], [1.964, 7.121, -10.069], [0.004, 11.406, -9.963], [0.006, 5.69, -9.824], [-1.96, 8.479, -8.021], [1.963, 8.481, -8.02], [0.002, 9.935, -8.012], [0.003, 4.186, -7.969], [-2.001, 7.075, -6.004], [2.001, 7.075, -6.004], [-4.002, 5.66, -6.004], [0.0, 5.66, -6.004], [0.0, 9.905, -4.002], [0.0, 4.245, -4.002], [-2.001, 8.49, -4.002], [-2.001, 2.83, -4.002], [-2.001, 7.075, -2.001], [2.001, 7.075, -2.001], [0.0, 0.0, -2.001], [0.0, 5.66, -2.001], [0.0, 9.905, 0.0], [0.0, 4.245, 0.0], [2.001, 2.83, 0.0], [-2.001, 2.83, 0.0], [-2.001, 7.075, 2.001], [2.001, 7.075, 2.001], [-4.002, 5.66, 2.001], [0.0, 5.66, 2.001], [0.0, 9.905, 4.002], [0.0, 4.245, 4.002], [2.001, 2.83, 4.002], [-2.001, 2.83, 4.002], [-2.001, 7.075, 6.004], [2.001, 7.075, 6.004], [-4.002, 5.66, 6.004], [0.0, 5.66, 6.004], [-0.001, 9.846, 7.967], [-0.002, 4.273, 8.011], [2.037, 8.479, 8.019], [-2.043, 8.48, 8.019], [-0.002, 11.352, 9.822], [-0.004, 5.745, 9.96], [2.038, 7.12, 10.07], [-2.045, 7.12, 10.071], [-0.005, 4.392, 11.955], [-0.008, 9.94, 11.984], [-0.006, 1.603, 12.216], [-1.909, 4.181, 13.929], [1.9, 4.18, 13.93], [2.03, 7.139, 14.029], [-2.038, 7.137, 14.032], [-0.003, 11.322, 14.135], [-0.002, 5.777, 14.172], [-0.005, 8.467, 14.218], [2.02, 5.659, 16.025], [-2.026, 5.66, 16.03], [-0.003, 1.525, 16.063], [1.975, 8.577, 16.125], [-0.002, 4.273, 16.129], [-1.98, 8.573, 16.128], [-0.003, 9.963, 16.173], [-0.002, 7.089, 16.17], [0.003, 2.879, 18.251], [0.003, 8.543, 18.227], [2.0, 4.312, 18.226], [-1.995, 4.312, 18.226], [2.003, 7.128, 18.203], [-1.996, 7.128, 18.205], [0.003, 5.698, 18.307], [0.004, 11.43, 18.206], [2.005, 5.726, 20.33], [-1.997, 5.726, 20.33], [0.004, 1.48, 20.321], [0.004, 7.14, 20.341], [0.005, 4.302, 20.362], [0.005, 9.962, 20.3], [2.006, 8.554, 20.331], [-1.997, 8.555, 20.333], [0.007, 2.885, 22.435], [0.007, 8.541, 22.41], [2.012, 4.313, 22.435], [-1.998, 4.314, 22.435], [2.011, 7.128, 22.457], [-1.995, 7.128, 22.458], [0.008, 5.768, 22.456], [0.008, 11.358, 22.358]]}, "structure_relaxed_in_r2scan": {"lattice_angstrom": [[4.002, 5.66, 0.0], [-4.002, 5.66, 0.0], [-0.003, -0.001, 40.662]], "species": ["Ti", "Ga", "Ni", "Ni", "Ga", "Ti", "Ni", "Ni", "Ni", "Ni", "Ni", "Ga", "Ga", "Ti", "Ti", "Ti", "Te", "Te", "Te", "Te", "Be", "Be", "Be", "Be", "Te", "Te", "Te", "Te", "Be", "Be", "Te", "Te", "Be", "Be", "Te", "Te", "Be", "Be", "Te", "Te", "Be", "Be", "Te", "Te", "Be", "Be", "Te", "Te", "Be", "Be", "Te", "Te", "Be", "Be", "Te", "Te", "Be", "Be", "Be", "Be", "Te", "Te", "Te", "Te", "Ti", "Ti", "Ti", "Ga", "Ga", "Ni", "Ni", "Ni", "Ni", "Ni", "Ti", "Ni", "Ga", "Ni", "Ga", "Ti", "Ni", "Ni", "Ti", "Ti", "Ga", "Ga", "Ni", "Ni", "Ni", "Ni", "Ti", "Ti", "Ga", "Ga", "Ni", "Ni", "Ni", "Ni", "Ti", "Ti", "Ga", "Ga", "Ni", "Ni"], "cartesian_positions_angstrom": [[0.005, 1.427, -16.16], [0.006, 4.269, -16.157], [2.003, 8.572, -16.15], [-1.992, 8.572, -16.152], [0.006, 9.948, -16.138], [0.005, 7.167, -16.019], [1.975, 5.624, -15.993], [-1.964, 5.623, -15.993], [0.004, 2.806, -14.198], [0.004, 11.411, -14.174], [0.004, 5.637, -14.098], [1.989, 7.123, -14.025], [-1.981, 7.124, -14.027], [-2.09, 4.142, -13.918], [2.098, 4.143, -13.919], [0.003, 7.272, -12.248], [0.004, 4.268, -11.961], [0.004, 10.04, -11.948], [-1.964, 7.124, -10.045], [1.968, 7.124, -10.044], [0.002, 11.417, -9.955], [0.001, 5.715, -9.834], [-1.968, 8.491, -8.016], [1.97, 8.491, -8.015], [0.001, 9.934, -8.004], [0.001, 4.203, -7.976], [-2.001, 7.075, -6.004], [2.001, 7.075, -6.004], [-4.002, 5.66, -6.004], [0.0, 5.66, -6.004], [0.0, 9.905, -4.002], [0.0, 4.245, -4.002], [-2.001, 8.49, -4.002], [-2.001, 2.83, -4.002], [-2.001, 7.075, -2.001], [2.001, 7.075, -2.001], [0.0, 0.0, -2.001], [0.0, 5.66, -2.001], [0.0, 9.905, 0.0], [0.0, 4.245, 0.0], [2.001, 2.83, 0.0], [-2.001, 2.83, 0.0], [-2.001, 7.075, 2.001], [2.001, 7.075, 2.001], [-4.002, 5.66, 2.001], [0.0, 5.66, 2.001], [0.0, 9.905, 4.002], [0.0, 4.245, 4.002], [2.001, 2.83, 4.002], [-2.001, 2.83, 4.002], [-2.001, 7.075, 6.004], [2.001, 7.075, 6.004], [-4.002, 5.66, 6.004], [0.0, 5.66, 6.004], [-0.003, 9.863, 7.976], [-0.002, 4.274, 8.004], [2.031, 8.491, 8.016], [-2.036, 8.491, 8.016], [-0.005, 11.374, 9.834], [-0.004, 5.757, 9.956], [2.032, 7.124, 10.045], [-2.041, 7.124, 10.045], [-0.005, 4.38, 11.948], [-0.005, 9.929, 11.961], [-0.005, 1.612, 12.246], [-1.914, 4.145, 13.918], [1.904, 4.144, 13.918], [2.013, 7.125, 14.026], [-2.023, 7.125, 14.025], [-0.005, 11.3, 14.098], [-0.005, 5.751, 14.175], [-0.005, 8.466, 14.198], [2.029, 5.623, 15.992], [-2.037, 5.625, 15.993], [-0.004, 1.506, 16.02], [2.002, 8.573, 16.15], [-0.004, 4.288, 16.138], [-2.009, 8.573, 16.15], [-0.004, 9.929, 16.157], [-0.003, 7.088, 16.16], [-0.001, 2.885, 18.21], [-0.001, 8.532, 18.216], [2.001, 4.32, 18.222], [-2.003, 4.32, 18.222], [1.997, 7.126, 18.204], [-2.0, 7.126, 18.205], [-0.001, 5.711, 18.336], [-0.001, 11.425, 18.155], [2.002, 5.722, 20.33], [-2.0, 5.722, 20.331], [0.001, 1.481, 20.291], [0.001, 7.141, 20.371], [0.001, 4.303, 20.373], [0.001, 9.963, 20.289], [2.003, 8.568, 20.33], [-2.0, 8.568, 20.331], [0.002, 2.872, 22.446], [0.002, 8.545, 22.452], [2.003, 4.32, 22.439], [-1.998, 4.319, 22.439], [2.006, 7.126, 22.457], [-2.002, 7.125, 22.457], [0.002, 5.765, 22.508], [0.003, 11.37, 22.326]]}}], "notes_on_the_results": {"notes": ["in cell 1 the two interfaces together are rich in the semiconductor's anions, as the search could choose among a face's endings and add atoms; a real contact with fewer to draw on could have another barrier", "the search could add or remove atoms at the chemical potentials given, as if from a reservoir, and the interface energy includes what that gained; had the two crystals been their only source, with pure elements left over, the same cells would give 1.43 J/m², or less if those elements reacted in turn"]}, "run_times": ["structure search with the learned potential PET-MAD, 3 runs (104 to 159 atoms): 629 to 913 s each on 16 vCPUs (AMD EPYC).", "r²SCAN relaxation in our DFT code (104 atoms): 93 s on 16 vCPUs (Intel Xeon).", "r²SCAN single point in our DFT code (104 atoms): 316 s on 16 vCPUs (AMD EPYC)."]}